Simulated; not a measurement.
{"material": "amorphous SiO₂/largely crystalline HfO₂ with an oxide layer of Th, at 3.6×10¹⁴ cations/cm²", "family": "thinner and thicker dipole layers between amorphous silica and largely crystalline hafnia", "design": {"dopant": "Th", "codopant": null, "share": 50, "cations": 4}, "added_cations_1e14_per_cm2": {"Th": 3.63}, "method": "Learned potentials made this structure. NEP89 quenched the two films, and PET-MAD relaxed them, and then, with every mass set to 25 u, melted the middle of the stack at 5000 K, held it at 3200 K for 4.5 ps, cooled it to 1400 K in 9 ps and then to 100 K, and relaxed it. r²SCAN at 500 eV (PAW, Γ point, dipole correction) then relaxed it for up to 12 steps, towards 0.12 eV/Å. Atoms tagged 0 stayed where the potentials put them, and those tagged 2 moved as one body. The undoped stacks' and crystalline oxides' values were calculated beforehand in the DFT code, with the same PAW files. A threshold shift is the vacuum step of a blank, which is the same stack with a layer of HfO₂, less this stack's. The blank's layer has as many cations as this one. What HSE06 adds to the blank is taken from a blank with eight. No cell was tested for whether bonds still join the silica to the hafnia.", "check_against_measurements": "At this dose the method failed its check. With La, Al and Y, mean shifts from the blank were 0.165 V off, where predicting no shift gives 0.166, though the three came out in the measured order. From the stack with no layer, which wasn't the check's zero, they were 0.05 V off. The measured values were interpolated or scaled from other doses, and the other elements and quantities are unchecked at this one. No measured shift was compared for Th.", "limits": "There is no silicon channel, gate metal or fixed charge, and the layer was put at the interface by hand. The potentials have no explicit long-range electrostatics. PET-MAD's energies favour large dipoles more than r²SCAN's do, so it probably exaggerates differences between layers. The slab's free faces can set its gap. The melt's height is fixed by an assumed volume for each oxide, which the added thickness mostly repeats.", "note": "This is one small glass. Its step scatters from glass to glass by 0.6 to 1.2 V, depending on the layer, so only the mean of many is a prediction. A state's shares are as the DFT code divides it among the atoms, and another division would give other shares.", "zero_of_the_shifts": "The blank only adds HfO₂ to HfO₂, which should shift nothing, yet its vacuum step lies 0.21 ± 0.05 V from that of the stack with no layer, for an unknown cause. So the zero of these shifts is unsure by about that much, and those from the blank were mostly more negative than the measured ones.", "threshold_shift_of_all_cells_V": {"mean": -0.391, "standard_error": 0.071, "cells": 128, "mean_from_the_stack_with_no_layer": -0.178}, "r2SCAN": {"vacuum_step_hafnia_less_silica_eV": -1.019, "slab_gap_eV": 4.214, "highest_filled_state_shares": {"O": 0.96, "Si": 0.0, "Hf": 0.04, "Th": 0.0}, "lowest_empty_state_shares": {"O": 0.46, "Si": 0.01, "Hf": 0.22, "Th": 0.31}, "threshold_shift_V": 0.356, "largest_force_left_eV_per_angstrom": 0.073, "dopants": {"Th": {"effective_coordination_number": 5.21, "oxygen_bond_angstrom": 2.327, "share_of_its_oxygens_on_Si": 0.33, "share_of_its_oxygens_on_Hf": 0.72}}, "Si_O_Si_bridges": 43, "oxygens_on_one_Si": 10, "O_O_bonds": 0}, "structure_from_the_learned_potentials": {"cell_angstrom": [10.5, 10.5, 28.0], "elements": "O O O O O O O O O Si O O Si Si O Si Si Si O O O O O O O Si O O O O O Si O O O O O O O O O O Si Si Si O Si O O O Si O O O Si Si O O Si Si Si O Si O Si Si O O Si O Si Si O Hf O O Hf Hf Hf O O Hf Hf O O O O Hf O O O O Hf Hf Hf Hf Hf O O O O Hf Hf O O O Hf O Hf O O O Hf Hf O O Hf O O Hf O Hf O O O Hf Hf O O O O O O Hf O O O O O O O O O O Th O O O O Th O Th Th O O O", "tags": "011011101101010001010010001001110010000111001101111111010001000001001111211122121221111211221111112221122222122211212222221212211111221222121111111111111111", "positions_angstrom": [[2.528, 2.356, 7.688], [2.373, 7.127, 10.922], [9.423, 3.31, 11.091], [9.384, 2.866, 5.415], [0.869, 2.57, 12.661], [7.644, 6.412, 11.527], [6.241, 8.837, 10.251], [5.701, 1.542, 8.073], [4.588, 1.867, 10.513], [2.351, 8.202, 9.698], [9.777, 0.232, 5.685], [1.253, 4.71, 11.184], [1.121, 2.605, 8.462], [7.96, 2.718, 11.435], [4.651, 5.591, 5.146], [5.046, 5.304, 8.3], [5.757, 1.38, 6.461], [10.011, 9.363, 9.612], [10.267, 6.33, 7.501], [7.978, 7.294, 14.118], [6.161, 8.542, 7.803], [0.676, 4.146, 8.306], [5.786, 7.902, 12.654], [8.3, 8.687, 6.134], [2.06, 7.514, 8.286], [2.782, 2.344, 6.07], [1.994, 6.065, 13.398], [6.246, 7.569, 5.36], [6.214, 5.723, 7.268], [9.236, 8.034, 10.078], [1.117, 9.25, 9.861], [9.14, 6.636, 10.883], [2.756, 3.814, 5.382], [6.211, 10.37, 5.986], [7.202, 2.185, 10.095], [10.495, 1.789, 7.621], [9.468, 9.701, 8.14], [2.093, 6.323, 5.976], [4.251, 1.66, 5.848], [3.811, 8.91, 9.461], [1.148, 2.311, 10.039], [5.326, 10.472, 12.181], [6.706, 8.83, 6.306], [8.045, 3.649, 6.002], [2.334, 5.756, 11.81], [6.912, 3.652, 12.187], [3.29, 5.213, 5.964], [7.724, 9.485, 12.296], [10.013, 10.096, 13.196], [4.936, 6.625, 9.244], [4.193, 1.112, 11.924], [5.461, 3.99, 9.174], [8.294, 1.439, 12.466], [10.1, 6.794, 12.178], [1.117, 7.121, 7.015], [6.975, 6.821, 12.93], [1.428, 1.684, 5.421], [7.371, 4.934, 5.174], [9.78, 4.975, 8.267], [0.554, 3.238, 11.26], [6.162, 5.963, 5.663], [6.855, 2.518, 6.025], [9.676, 9.382, 6.569], [8.59, 4.231, 7.442], [10.389, 1.69, 5.989], [5.27, 8.222, 9.122], [3.717, 4.89, 7.494], [0.492, 8.458, 6.324], [6.197, 9.208, 11.8], [9.298, 5.496, 9.73], [5.713, 2.398, 9.449], [8.966, 10.497, 12.043], [3.513, 9.162, 22.854], [2.337, 4.878, 15.037], [6.461, 2.036, 15.067], [7.06, 5.491, 19.207], [1.764, 2.761, 22.424], [1.765, 8.01, 22.422], [10.49, 3.388, 16.331], [7.016, 6.721, 22.791], [1.633, 8.703, 14.881], [3.513, 5.346, 21.324], [5.264, 8.009, 22.423], [1.411, 0.077, 17.111], [4.401, 2.788, 17.546], [10.375, 0.595, 19.155], [0.126, 5.583, 19.06], [0.018, 0.096, 21.323], [9.739, 8.179, 18.525], [9.041, 3.401, 17.682], [0.012, 3.912, 22.848], [5.263, 9.476, 21.035], [1.71, 1.341, 18.679], [5.311, 1.179, 18.627], [5.409, 4.481, 18.481], [10.078, 9.743, 17.462], [5.13, 4.105, 12.958], [4.218, 4.09, 14.779], [0.015, 6.722, 22.79], [3.516, 1.472, 22.797], [1.765, 4.226, 21.032], [6.592, 6.618, 15.74], [4.551, 2.09, 15.586], [8.767, 9.48, 21.031], [1.766, 1.499, 20.842], [8.768, 6.751, 20.836], [8.764, 2.759, 22.417], [0.015, 9.164, 22.848], [8.416, 1.885, 18.806], [7.012, 3.91, 22.844], [5.261, 1.497, 20.836], [7.016, 1.47, 22.788], [8.848, 6.414, 18.662], [2.021, 6.337, 18.571], [5.264, 6.748, 20.839], [9.847, 1.877, 15.14], [5.263, 2.76, 22.418], [8.764, 4.229, 21.029], [8.77, 1.5, 20.835], [0.014, 5.345, 21.322], [1.767, 6.748, 20.839], [7.015, 0.094, 21.322], [8.584, 0.64, 17.209], [3.514, 3.913, 22.85], [3.62, 5.284, 19.18], [7.013, 5.346, 21.322], [3.514, 0.095, 21.328], [9.412, 9.23, 15.658], [5.313, 8.053, 15.933], [1.245, 3.005, 17.865], [3.489, 0.441, 19.143], [5.174, 0.371, 16.825], [1.767, 9.474, 21.03], [8.766, 8.012, 22.419], [4.441, 2.212, 13.117], [3.514, 6.721, 22.794], [0.015, 1.471, 22.794], [5.262, 4.227, 21.028], [1.854, 2.956, 15.287], [7.015, 9.162, 22.848], [7.031, 0.319, 19.233], [0.224, 5.164, 15.382], [8.237, 6.624, 16.809], [3.354, 0.576, 15.066], [8.066, 0.601, 15.01], [9.516, 0.091, 10.556], [6.179, 5.689, 13.817], [2.737, 0.509, 12.134], [2.475, 5.897, 16.677], [1.422, 0.892, 13.937], [6.609, 2.816, 18.808], [3.404, 9.131, 16.399], [10.405, 7.461, 14.291], [5.718, 5.214, 16.757], [2.479, 8.163, 18.179], [3.799, 5.037, 11.869]]}, "structure_after_r2SCAN": {"cell_angstrom": [10.5, 10.5, 28.0], "elements": "O O O O O O O O O Si O O Si Si O Si Si Si O O O O O O O Si O O O O O Si O O O O O O O O O O Si Si Si O Si O O O Si O O O Si Si O O Si Si Si O Si O Si Si O O Si O Si Si O Hf O O Hf Hf Hf O O Hf Hf O O O O Hf O O O O Hf Hf Hf Hf Hf O O O O Hf Hf O O O Hf O Hf O O O Hf Hf O O Hf O O Hf O Hf O O O Hf Hf O O O O O O Hf O O O O O O O O O O Th O O O O Th O Th Th O O O", "tags": "011011101101010001010010001001110010000111001101111111010001000001001111211122121221111211221111112221122222122211212222221212211111221222121111111111111111", "positions_angstrom": [[2.528, 2.356, 7.688], [2.408, 7.147, 10.92], [9.48, 3.333, 11.112], [9.384, 2.866, 5.415], [0.948, 2.599, 12.672], [7.659, 6.438, 11.503], [6.25, 8.831, 10.254], [5.701, 1.542, 8.073], [4.642, 1.876, 10.501], [2.369, 8.213, 9.69], [9.777, 0.232, 5.685], [1.332, 4.71, 11.143], [1.121, 2.605, 8.462], [8.014, 2.73, 11.421], [4.651, 5.591, 5.146], [5.046, 5.304, 8.3], [5.757, 1.38, 6.461], [10.037, 9.368, 9.604], [10.267, 6.33, 7.501], [8.048, 7.316, 14.084], [6.161, 8.542, 7.803], [0.676, 4.146, 8.306], [5.831, 7.931, 12.675], [8.3, 8.687, 6.134], [2.06, 7.514, 8.286], [2.782, 2.344, 6.07], [2.068, 6.039, 13.377], [6.246, 7.569, 5.36], [6.214, 5.723, 7.268], [9.29, 8.032, 10.084], [1.142, 9.272, 9.852], [9.171, 6.631, 10.883], [2.756, 3.814, 5.382], [6.211, 10.37, 5.986], [7.258, 2.214, 10.069], [10.495, 1.789, 7.621], [9.468, 9.701, 8.14], [2.093, 6.323, 5.976], [4.251, 1.66, 5.848], [3.823, 8.922, 9.434], [1.163, 2.306, 10.035], [5.376, 10.495, 12.181], [6.706, 8.83, 6.306], [8.045, 3.649, 6.002], [2.399, 5.758, 11.785], [6.966, 3.656, 12.184], [3.29, 5.213, 5.964], [7.764, 9.5, 12.272], [10.066, 10.082, 13.145], [4.937, 6.626, 9.241], [4.233, 1.123, 11.904], [5.483, 3.994, 9.16], [8.339, 1.446, 12.442], [10.13, 6.749, 12.176], [1.117, 7.121, 7.015], [7.021, 6.841, 12.92], [1.428, 1.684, 5.421], [7.371, 4.934, 5.174], [9.78, 4.975, 8.267], [0.614, 3.247, 11.267], [6.162, 5.963, 5.663], [6.855, 2.518, 6.025], [9.676, 9.382, 6.569], [8.59, 4.231, 7.442], [10.389, 1.69, 5.989], [5.278, 8.221, 9.125], [3.717, 4.89, 7.494], [0.492, 8.458, 6.324], [6.233, 9.223, 11.796], [9.296, 5.49, 9.727], [5.757, 2.41, 9.44], [9.008, 10.506, 12.018], [3.545, 9.243, 22.828], [2.408, 4.849, 15.014], [6.476, 1.971, 15.063], [7.094, 5.556, 19.175], [1.796, 2.842, 22.398], [1.796, 8.091, 22.395], [10.567, 3.34, 16.275], [7.048, 6.802, 22.764], [1.71, 8.73, 14.833], [3.545, 5.427, 21.297], [5.296, 8.09, 22.396], [1.492, 0.146, 17.069], [4.447, 2.821, 17.525], [10.417, 0.645, 19.114], [0.15, 5.63, 19.025], [0.049, 0.177, 21.297], [9.778, 8.237, 18.502], [9.088, 3.332, 17.578], [0.044, 3.993, 22.821], [5.295, 9.557, 21.008], [1.76, 1.392, 18.653], [5.334, 1.23, 18.61], [5.459, 4.513, 18.46], [10.168, 9.776, 17.434], [5.179, 4.121, 12.933], [4.294, 4.106, 14.752], [0.047, 6.803, 22.764], [3.547, 1.553, 22.77], [1.796, 4.306, 21.006], [6.68, 6.609, 15.726], [4.568, 2.08, 15.559], [8.798, 9.561, 21.004], [1.798, 1.58, 20.816], [8.799, 6.832, 20.81], [8.796, 2.84, 22.39], [0.047, 9.244, 22.822], [8.451, 1.876, 18.758], [7.043, 3.991, 22.817], [5.293, 1.578, 20.81], [7.047, 1.551, 22.761], [8.885, 6.474, 18.643], [2.053, 6.363, 18.525], [5.296, 6.829, 20.812], [9.937, 1.796, 15.117], [5.294, 2.841, 22.391], [8.795, 4.31, 21.003], [8.802, 1.581, 20.808], [0.045, 5.426, 21.296], [1.798, 6.828, 20.812], [7.046, 0.175, 21.295], [8.613, 0.583, 17.182], [3.546, 3.994, 22.823], [3.665, 5.35, 19.144], [7.045, 5.426, 21.295], [3.546, 0.176, 21.301], [9.522, 9.215, 15.633], [5.444, 8.059, 15.955], [1.299, 3.056, 17.854], [3.522, 0.498, 19.155], [5.129, 0.366, 16.84], [1.799, 9.555, 21.004], [8.797, 8.093, 22.392], [4.458, 2.232, 13.089], [3.546, 6.801, 22.767], [0.046, 1.552, 22.767], [5.294, 4.308, 21.001], [1.976, 2.901, 15.292], [7.046, 9.242, 22.821], [7.05, 0.357, 19.202], [0.294, 5.1, 15.316], [8.356, 6.618, 16.754], [3.449, 0.518, 14.973], [8.117, 0.55, 14.997], [9.532, 0.106, 10.524], [6.236, 5.7, 13.799], [2.782, 0.498, 12.074], [2.51, 5.93, 16.62], [1.487, 0.862, 13.907], [6.668, 2.854, 18.775], [3.473, 9.13, 16.344], [10.466, 7.445, 14.299], [5.788, 5.215, 16.731], [2.452, 8.193, 18.11], [3.88, 5.061, 11.816]]}, "run_times": ["melt and quench of 2 cells with the learned potential PET-MAD, 64 runs (156 atoms): 2,173 to 4,870 s each on 4 vCPUs (AMD EPYC, Intel Xeon).", "r²SCAN relaxation, 128 runs (156 atoms): 116 to 802 s each on 16 vCPUs (AMD EPYC, Intel Xeon).", "HSE06 single point, 4 runs (156 atoms): 356 to 681 s each on 16 vCPUs (AMD EPYC, Intel Xeon)."]}